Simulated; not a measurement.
{"formula": "Ca2VO4Cl", "space_group": "Pbcm", "property": "point defect", "of": {"defect": "interstitial H"}, "method": {"name": "r²SCAN supercell at one k-point, searched from several starting structures in PBEsol, corrected for its size, and set against HSE06's band edges", "program": "VASP 6.6.1, with our DFT code for the band edges and the permittivity, and pydefect 0.10.1 for the correction"}, "notes": ["Charges from +1 to −1 were calculated, in a supercell of 64 atoms whose images lie 9.5 Å apart. There, at one mean-value k-point, away from Γ, VASP relaxed 13 defect structures with PBEsol, and then, with r²SCAN, the best at each charge that the defect held. A relaxation stops, often at its first step in the second functional, once it is predicted to gain under 4 meV more in the first or 8 meV in the second, and that gain is counted. One that runs out of steps may have up to 50 meV left. The size correction (after Kumagai and Oba) uses a static permittivity of 8.7 to 11.1 by axis.", "The remaining notes are on the crystal's structure and ground state.", "In our tests on thirteen oxides of pentavalent V, the gap in r²SCAN was from 13% narrower than the measured one to 30% wider, and more often wider."], "caution": "Some of these results are doubtful; see the notes after them.", "structure": {"cell": {"a": 6.291, "b": 7.13, "c": 11.036}, "sites": [["Ca", "4c", 0.1207, 0.25, 0], ["Ca", "4d", 0.3603, 0.528, 0.25], ["V", "4c", 0.6258, 0.25, 0], ["O", "8e", 0.2107, 0.5651, 0.0286], ["O", "8e", 0.464, 0.231, 0.624], ["Cl", "4d", 0.0146, 0.808, 0.25]], "relaxed_in": "r²SCAN", "starting_structure": "a measured one from the Crystallography Open Database"}, "values": {"host_band_gap_eV": 4.93, "stable_charges": [1, 0, -1], "transition_levels": [{"charges": "+1/0", "above_valence_band_eV": 3.42, "below_conduction_band_eV": 1.51}, {"charges": "0/-1", "above_valence_band_eV": 4.02, "below_conduction_band_eV": 0.91}], "formation_energy_with_fermi_level_at_valence_band_top_eV": {"+1": -1.62, "0": 1.79, "-1": 5.81}, "formation_energy_with_fermi_level_in_mid_gap_eV": 0.84, "growth_for_these_energies": {"favours_the_defect": "most", "chemical_potentials_from_elements_at_0_K_eV": {"H": -0.71}, "in_equilibrium_with": ["H₂ gas at 1000 K and 1 bar"]}, "unpaired_electrons": {"+1": 0, "0": 1, "-1": 0}, "capture_of_a_carrier": {"charge_before": 0, "captures": "hole", "zero_phonon_line_eV": 3.42, "relaxation_energy_eV": 1.19, "mean_phonon_energy_meV": 75, "huang_rhys_factor": 15.9, "classical_barrier_to_nonradiative_capture_eV": 1.04, "emission_peak_if_radiative_eV": 2.23, "emission_width_at_300_K_eV": 0.74}}, "ground_state": {"method": "r²SCAN", "program": "our DFT code", "energy_above_hull_meV_per_atom": 0, "magnetic_order": "none"}, "notes_on_the_results": {"notes": ["Aligned by the mean electrostatic potential, HSE06's valence-band top lies 0.56 eV below r²SCAN's, and its conduction-band bottom 0.55 eV above r²SCAN's, whose gap is 3.82 eV with the supercell's settings. Unless it is said below, a deep level stays put while those edges move, so its depth changes by that edge's shift.", "At a charge of +1, it has 1 O at 1.01 Å. At a charge of 0, with one unpaired electron and 90% of the atoms' spin on one V, it has 1 O at 0.99 Å. At a charge of −1, it has 1 V at 1.68 Å.", "At a charge of 0 the defect can capture a hole from the valence-band top, which frees 3.42 eV. The atoms then move, by 2.1 amu^½ Å in mass-weighted distance, and give 1.19 eV to phonons, so the emission peaks at 2.23 eV. Of that relaxation, 0.38 eV is the correction for the cell's size, mostly for the ions' polarisation beyond it. The motion and its forces are only those within the cell. By the forces that set off that motion, the phonons' mean energy is 75 meV, and so the Huang–Rhys factor is 16. That makes the band 0.70 eV wide at half its height in the cold, and 0.74 eV at 300 K. The two states' parabolas cross 1.0 eV up, which is the classical barrier to capture without light. Any error in HSE06's gap passes into these energies. Stiff modes rule the phonons' mean energy, so the Huang–Rhys factor is a lower bound. The hole is taken from its band's edge, though by this method it first traps itself in this crystal, by 0.81 eV, which would lower the zero-phonon line by as much. In our tests in GaN, this method's emission peaks were 0.15 to 0.9 eV too low.", "H₂ is taken as no richer than at 1000 K and 1 bar, and all else is at 0 K. Steam and hydrogen's other gaseous compounds are counted only as solids at 0 K, so in a crystal that hydrogen reduces easily the true formation energy is higher. With the Fermi level less than 1.62 eV above the valence-band top its energy is below zero, so it would form until it had pushed the Fermi level back.", "By this method, the last electron at a charge of −1 is bound hardly more deeply, if at all, than one that traps itself in the perfect crystal, which gains 1.01 eV with its self-interaction avoided. So it may belong or pass to the host, and that charge may not be stable. Only its likeliest places were calculated, so a lower one may have been missed. Only the nearest neighbours are listed, so longer bonds may be left out. In such a compound of V, HSE06's gap may be too wide as well as too narrow, and the levels' depths err with it. The edges' error also passes into the formation energies of charged states, and of those with a shallow or localised carrier."], "on_the_method": {"known_error": "This sort of defect wasn't checked systematically, but donors' levels deeper than 0.1 eV were 0.4 eV from measured ones on average, and anion vacancies' 0.6 eV; formation energies were 0.5 eV off for Schottky and Frenkel pairs, nearly all in halides, and a like calculation of neutral oxygen vacancies was 0.8 eV off."}}, "run_times": {"this_property": ["Our DFT code, r²SCAN single point (32 atoms, 24 k-points): 44 s on 4 vCPUs (Intel Xeon).", "Our DFT code, HSE06 single point with band energies (32 atoms, 12 k-points, bands at 1 k-point): 3.4 min on 16 vCPUs (Intel Xeon).", "Our DFT code, r²SCAN single point with band energies (32 atoms, 54 k-points, bands at 4 k-points): 11 s on 16 vCPUs (Intel Xeon).", "Our DFT code, r²SCAN DFPT Γ-point phonons, permittivity and Born charges with their ground state (32 atoms, 24 k-points, further k-points of its own for the field's response): 2.1 min on 16 vCPUs (Intel Xeon).", "pydefect, finite-size charge corrections, 15 runs: 2 to 3 s each on 4 vCPUs, summing to 35 s.", "Its runs, timed or not, include those on the perfect crystal, and any on an element, but not those behind its hull of competing phases."]}}